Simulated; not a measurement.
{"formula": "GaAlSn", "space_group": "F-43m", "property": "Bader charges", "method": {"name": "r²SCAN, with Bader's analysis of the density", "program": "our DFT code", "known_error": "In our tests on over 100 crystals, our DFT code's and VASP's mean charges of an element differed by 0.01 e in the median, and by about 0.3 e at most, in perchlorates, where our DFT code's match a calculation with all the electrons."}, "notes": ["A Bader charge is not an oxidation state: in a salt it's usually smaller, and in an alloy it also counts how the atoms share the space.", "Our own script averages the atoms' charges, and gives any maximum of the density on a bond between two like atoms of a non-metal or metalloid to those atoms.", "Electrons between the atoms, as in an electride, count as an atom's unless the density has a maximum there.", "The values leave out spin–orbit coupling.", "The remaining notes are on the crystal's structure and ground state.", "r²SCAN puts grey tin, the reference for Sn, about 0.1 eV per atom too far below white tin, the metal (against the real difference in Mehl et al., arXiv:2010.07168). So a metal's formation energy can be about 0.1 eV too high for each Sn atom, as our fit to measured intermetallics also finds, with a wide scatter. That changes its energy above the hull only where elemental Sn is a competing phase."], "caution": "The crystal's structure or ground state is in some doubt; see the notes after the results.", "structure": {"cell": {"a": 6.522}, "sites": [["Ga", "4a", 0, 0, 0], ["Al", "4c", 0.25, 0.25, 0.25], ["Sn", "4b", 0.5, 0.5, 0.5]], "relaxed_in": "r²SCAN", "starting_structure": "a calculated one from the Alexandria database"}, "values": {"mean_charges_e": {"Ga": -0.2, "Al": 0.91, "Sn": -0.71}, "mean_basin_volumes_Å3": {"Ga": 23.2, "Al": 13.8, "Sn": 32.4}}, "ground_state": {"method": "r²SCAN", "program": "our DFT code", "energy_above_hull_meV_per_atom": 139, "magnetic_order": "none"}, "notes_on_the_results": {"notes": ["The remaining notes are on the crystal's structure and ground state.", "The ground state's bands, in r²SCAN, touch or overlap only slightly, and that functional can close a real gap."]}, "run_times": {"this_property": ["Our DFT code, r²SCAN single point with Bader charges (3 atoms, 15×15×15 k-mesh): 9 s on 4 vCPUs (AMD EPYC)."]}}